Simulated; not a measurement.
{"formula": "Y4PSe2", "space_group": "R-3m", "property": "orbital make-up of the electronic states", "method": {"name": "r²SCAN+rVV10, with Löwdin's projections of the states", "program": "our DFT code", "known_error": "In our tests on 61 crystals, our DFT code and VASP agreed within 0.05 eV on a centre and 1 point on a share nine times in ten, but another choice of orbitals often changes a share by 10 to 60% of itself, and typically moves a centre by 0.1 eV, or by 0.3 for an early metal's d and 0.7 for a metal's p."}, "notes": ["Our DFT code projects the states on free atoms' orbitals, made orthogonal by Löwdin's method, and our own script averages over energy, so counts and shares are approximate.", "A shell's centre is the mean energy of the middle 80% of its filled states, over all its element's atoms, and its marks are the means around their 10% and 90% points. Its count includes its share of the bonds, so a formally empty shell has one too.", "Energies are from the Fermi level, and states are counted down to −17 eV. A shell may have gaps between its marks, so its centre is a mean and needn't be a level. Weight in a distant band can pull a mark far out, and the centre too.", "Densities of states are of both spins, and are converged to about 5%, except beside narrow peaks and in dips. Those at the Fermi level are averaged over about 0.1 eV, so beside a steep edge they take in its tail.", "The rest of the states lies in shells that aren't named, such as most elements' outer s, or in no orbital, as between the atoms. Most metals' empty p shells aren't projected on, so their neighbours' counts and shares take in part of that weight.", "The d shell of Y is wide enough to take in part of the neighbours' states, so its weight in the filled states and at the Fermi level can be too high.", "These states are calculated without spin–orbit coupling, which would split Se 4p.", "The remaining notes are on the crystal's structure and ground state.", "r²SCAN+rVV10 can give a metal moments that are too large, or that the real one lacks, and can choose the wrong order."], "caution": "The crystal's structure or ground state is in some doubt; see the notes after the results.", "structure": {"cell": {"a": 3.947, "c": 39.36}, "sites": [["Y", "6c", 0, 0, 0.1311], ["Y", "6c", 0, 0, 0.2939], ["P", "3a", 0, 0, 0], ["Se", "6c", 0, 0, 0.4191]], "relaxed_in": "r²SCAN+rVV10", "starting_structure": "a calculated one from the Alexandria database"}, "values": {"filled_shells": {"Y 4d": {"electrons_per_atom": 2.1, "centre_eV": -2.9, "lower_mark_eV": null, "upper_mark_eV": -0.4}, "P 3p": {"electrons_per_atom": 3.9, "centre_eV": -3.41, "lower_mark_eV": -4.7, "upper_mark_eV": -2.6}, "Se 4p": {"electrons_per_atom": 4.6, "centre_eV": -4.82, "lower_mark_eV": -5.8, "upper_mark_eV": -3.6}}, "states_at_the_fermi_level_per_eV_per_atom": 0.38, "mean_states_per_eV_per_atom_in_ranges_from_the_fermi_level": {"−1.5 to 0 eV": 0.4, "−0.3 to 0 eV": 0.34, "0 to 0.3 eV": 0.43, "0 to 1.5 eV": 0.58}, "shares_at_the_fermi_level_percent": {"Y 4d": 85, "Se 4p": 4, "P 3p": 2, "the rest": 9}, "states_at_the_fermi_level_per_eV_per_atom_of_its_element": {"Y 4d": 0.57, "P 3p": 0.061, "Se 4p": 0.049}}, "ground_state": {"method": "r²SCAN+rVV10", "program": "our DFT code", "energy_above_hull_meV_per_atom": 19, "magnetic_order": "antiferromagnetic", "kind_of_order_is_decided_in_this_method": false}, "notes_on_the_results": {"notes": ["Part of Y 4d lies far down, among the s bands, which pull its lower mark down to −8.7 eV, so that isn't given as a value.", "Within 1.5 eV of the Fermi level the density of states, per eV and atom and averaged over about 0.1 eV, is highest (0.77) at the upper end of that range. Within 1.5 eV of the Fermi level it is lowest (0.26) at the lower end of that range.", "The remaining notes are on the crystal's structure and ground state.", "The magnetic order is undecided, since the lowest states are too close to rank with confidence."]}, "run_times": {"this_property": ["Our DFT code, r²SCAN+rVV10 single point with density of states (14 atoms, 10×10×10 k-mesh, 19×19×19 k-mesh for the density of states, spin-polarised): 3.2 min on 16 vCPUs (AMD EPYC)."]}}